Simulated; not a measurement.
{"formula": "Sr2YIn3", "space_group": "Cmmm", "property": "plasma frequency and Fermi velocity", "method": {"name": "r²SCAN", "program": "The DFT code and BoltzTraP2 26.3.1", "known_error": "In our tests on 28 metals, its plasma frequencies missed the measured ones by 13% in the median and were mostly too high, most of all in the magnets Fe and FeSn, at 1.7 and 2.6 times the measured."}, "notes": ["BoltzTraP2 interpolated the bands from 1734 irreducible k-points. The sums over the Fermi surface are at 300 K, without spin–orbit coupling. The plasma frequency is Drude's, unscreened. All electrons are taken to have one mean free path λ, which isn't calculated. Correlations that make electrons heavier are left out."], "values": {"plasma_frequency_eV": 3.57, "rms_fermi_velocity_1e5_m_per_s": 5.64, "resistivity_times_mean_free_path_1e-16_ohm_m2": 23.7, "lowest_plasma_frequency_eV": 3.38, "highest_plasma_frequency_eV": 3.91, "resistivity_times_mean_free_path_along_best_axis_1e-16_ohm_m2": 21.6, "resistivity_times_mean_free_path_along_worst_axis_1e-16_ohm_m2": 26.7}, "structure": {"cell": {"a": 5.598, "b": 16.813, "c": 7.864}, "sites": [["Sr", "2a", 0, 0, 0], ["Sr", "2d", 0, 0, 0.5], ["Sr", "4i", 0, 0.3368, 0], ["Y", "4j", 0, 0.3353, 0.5], ["In", "4l", 0, 0.5, 0.2711], ["In", "8n", 0, 0.1728, 0.2732]], "relaxed_in": "r²SCAN", "starting_structure": "a calculated one from the Alexandria database"}, "ground_state": {"method": "r²SCAN", "program": "dft", "energy_above_hull_meV_per_atom": 33, "magnetic_order": "none"}, "notes_on_the_results": {"notes": ["The plasma frequency is 3.91 eV along b, 3.40 along c and 3.38 along a, with a root mean square of 3.57. On their own k-mesh, these sums have 0.47 states per eV and atom at the Fermi level.", "The resistivity times λ is 21.6 × 10⁻¹⁶ Ω m² along b, 23.4 along c and 26.7 along a, with a harmonic mean of 23.7."]}, "run_times": {"this_property": ["r²SCAN single point with band energies, 9 runs (12 atoms, 144 k-points): from 12 s (bands at 45 k-points) to 85 s (bands at 1,734 k-points) on 16 vCPUs, summing to 4.7 min.", "BoltzTraP2, band interpolation and Boltzmann transport, 5 runs (12 atoms): from 3 s (9 bands, 108 irreducible k-points) to 16 s (9 bands, 1,734 irreducible k-points) on 4 vCPUs (AMD EPYC), summing to 35 s.", "Together these used 78 vCPU-minutes."]}}